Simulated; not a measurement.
{"formula": "ScFe2Si2", "space_group": "Pbcm", "property": "Raman spectrum", "method": {"name": "harmonic modes at Γ, from force constants by displacements in r²SCAN", "program": "The DFT code, with our own scripts for the modes and their symmetries", "known_error": "In our tests on 11 magnets with a gap, ten of them with a U, half of 62 measured Raman lines were met within 1.2%, and nine in ten within 3.8%."}, "notes": ["Only a few kinds of bond are examined in naming a mode's motion, so it may also stretch others.", "Scattering by magnons is left out.", "The remaining notes are on the crystal's structure and ground state.", "r²SCAN can choose the wrong magnetic order, or give one to a crystal that really has none."], "caution": "The crystal's structure or ground state is in some doubt; see the notes after the results.", "structure": {"cell": {"a": 7.457, "b": 7.073, "c": 4.99}, "sites": [["Sc", "4d", 0.2458, 0.0954, 0.25], ["Fe", "4c", 0.6154, 0.25, 0], ["Fe", "4d", 0.114, 0.4883, 0.25], ["Si", "4c", 0.9501, 0.25, 0], ["Si", "4d", 0.4148, 0.4498, 0.25]], "relaxed_in": "r²SCAN", "starting_structure": "a measured one from the Crystallography Open Database"}, "values": {"lines_allowed_by_symmetry": 30, "strongest_line_cm-1": null, "strongest_line_percent_of_area": null, "strongest_line_efficiency_1e-9_per_cm_per_sr": null, "total_efficiency_1e-9_per_cm_per_sr": null, "lines": [{"frequency_cm-1": 151, "symmetry": "B3g", "kinetic_energy_and_motion": "Si 38%, Sc 36%, Fe 26%"}, {"frequency_cm-1": 152, "symmetry": "B2g", "kinetic_energy_and_motion": "Fe 40%, Sc 34%, Si 27%"}, {"frequency_cm-1": 155, "symmetry": "B2g", "kinetic_energy_and_motion": "Fe 76%"}, {"frequency_cm-1": 161, "symmetry": "B1g", "kinetic_energy_and_motion": "Sc 72%"}, {"frequency_cm-1": 179, "symmetry": "Ag", "kinetic_energy_and_motion": "Fe 88%"}, {"frequency_cm-1": 196, "symmetry": "Ag", "kinetic_energy_and_motion": "Sc 67%, Si 23%"}, {"frequency_cm-1": 209, "symmetry": "B2g", "kinetic_energy_and_motion": "Si 98%"}, {"frequency_cm-1": 211, "symmetry": "Ag", "kinetic_energy_and_motion": "Sc 55%, Fe 24%, Si 21%"}, {"frequency_cm-1": 218, "symmetry": "B1g", "kinetic_energy_and_motion": "Fe 80%, Si 19%"}, {"frequency_cm-1": 229, "symmetry": "B2g", "kinetic_energy_and_motion": "Fe 88%"}, {"frequency_cm-1": 234, "symmetry": "B3g", "kinetic_energy_and_motion": "Fe 74%"}, {"frequency_cm-1": 239, "symmetry": "B1g", "kinetic_energy_and_motion": "Fe 80%, Sc 19%"}, {"frequency_cm-1": 247, "symmetry": "B1g", "kinetic_energy_and_motion": "Fe 48%, Sc 42%"}, {"frequency_cm-1": 248, "symmetry": "B2g", "kinetic_energy_and_motion": "Fe 64%, Sc 31%"}, {"frequency_cm-1": 249, "symmetry": "Ag", "kinetic_energy_and_motion": "Fe 74%, Sc 16%"}, {"frequency_cm-1": 254, "symmetry": "B3g", "kinetic_energy_and_motion": "Fe 79%, Si 19%"}, {"frequency_cm-1": 270, "symmetry": "B1g", "kinetic_energy_and_motion": "Fe 54%, Sc 42%"}, {"frequency_cm-1": 274, "symmetry": "B1g", "kinetic_energy_and_motion": "Fe 87%"}, {"frequency_cm-1": 285, "symmetry": "Ag", "kinetic_energy_and_motion": "Fe 76%"}, {"frequency_cm-1": 294, "symmetry": "B3g", "kinetic_energy_and_motion": "Si 78%, Fe 20%; stretches Fe–Si"}, {"frequency_cm-1": 319, "symmetry": "Ag", "kinetic_energy_and_motion": "Si 84%; stretches Fe–Si"}, {"frequency_cm-1": 332, "symmetry": "B2g", "kinetic_energy_and_motion": "Si 57%, Fe 22%, Sc 21%; stretches Fe–Si"}, {"frequency_cm-1": 336, "symmetry": "B3g", "kinetic_energy_and_motion": "Si 52%, Sc 48%"}, {"frequency_cm-1": 351, "symmetry": "B1g", "kinetic_energy_and_motion": "Si 81%; stretches Fe–Si"}, {"frequency_cm-1": 365, "symmetry": "Ag", "kinetic_energy_and_motion": "Si 68%, Sc 28%; stretches Fe–Si"}, {"frequency_cm-1": 383, "symmetry": "B1g", "kinetic_energy_and_motion": "Si 91%; stretches Fe–Si"}, {"frequency_cm-1": 425, "symmetry": "B2g", "kinetic_energy_and_motion": "Si 89%; stretches Fe–Si"}, {"frequency_cm-1": 431, "symmetry": "B1g", "kinetic_energy_and_motion": "Si 80%, Fe 16%; stretches Fe–Si"}, {"frequency_cm-1": 440, "symmetry": "Ag", "kinetic_energy_and_motion": "Si 77%; stretches Fe–Si"}, {"frequency_cm-1": 494, "symmetry": "B1g", "kinetic_energy_and_motion": "Si 92%; stretches Fe–Si"}], "optical_modes_by_where_symmetry_allows_them": {"Raman": "8Ag + 10B1g + 7B2g + 5B3g", "infrared": "6B1u + 9B2u + 7B3u", "neither Raman nor infrared": "5Au"}}, "ground_state": {"method": "r²SCAN", "program": "dft", "energy_above_hull_meV_per_atom": 0, "magnetic_order": "antiferromagnetic"}, "notes_on_the_results": {"notes": ["The lines' areas aren't calculated. The DFT code gives a magnet's only in a GGA, and in PBEsol without a U this one has no gap, or almost none.", "A separate calculation of its harmonic spectrum, by frozen waves, found no imaginary mode at its own wavevectors.", "The remaining notes are on the crystal's structure and ground state.", "Calculated moments can open a gap as narrow as this crystal's in one that is really a metal, as r²SCAN's do in TaSe₂, though a real gap may also be wider."]}, "run_times": {"this_property": ["r²SCAN finite-difference Γ-point phonons with their ground state (20 atoms, 144 k-points, spin-polarised): 24 min on 16 vCPUs (AMD EPYC).", "PBEsol single point (20 atoms, 54 k-points, spin-polarised): 29 s on 4 vCPUs (AMD EPYC).", "Together these used 6.4 vCPU-hours."]}}